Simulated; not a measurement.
{"formula": "Ba4Zr3O10", "space_group": "I4/mmm", "property": "doping limits", "method": {"name": "r²SCAN supercells of the charged native defects, at one k-point, corrected for their size, and set against HSE06's band edges", "program": "VASP 6.6.1, with our DFT code for the band edges and the permittivity, and pydefect 0.10.1 for the correction", "known_error": "Where two crystals' limits differed by 0.75 eV or more, the one with the lower value had reached the higher measured carrier density in 26 of 26 p-type pairs, mostly against three oxides, and 36 of 47 n-type ones, and in wide gaps the limits can be too hopeful by 0.7 eV or more."}, "notes": ["The limits are from vacancies of Ba, Zr and O; interstitial Ba, Zr and O; the antisites O on Ba, O on Zr, Ba on O, Zr on O, Zr on Ba and Ba on Zr. Of the sites of O, only three were calculated. Net charges are in brackets, with any spin. With its electrons paired, each is taken at its usual charges, or, if it has none, at growing charges of both signs, up to one that is too great for it, and beyond 4 only as far as its ions' full charges lead. Unpaired electrons are tried where one of those states has a level for them. A listed state needn't be the defect's stable one anywhere in the gap, and at a high charge may include carriers that the host traps beside it. The supercell has 85 atoms, and its images lie 9.4 Å apart. There, at one mean-value k-point, away from Γ, VASP relaxed 113 defect structures with PBEsol, and then, with r²SCAN, each defect's best at each charge that it held. A relaxation stops, often at its first step in the second functional, once it is predicted to gain under 4 meV more in the first or 8 meV in the second, and that gain is counted. One that runs out of steps may have up to 50 meV left. The size correction (after Kumagai and Oba) uses a static permittivity of 28 to 47 by axis.", "A limit is the Fermi level at which the first of these native defects costs nothing, and says nothing of whether a dopant dissolves or is shallow.", "Aligned by the mean electrostatic potential, HSE06's valence-band top lies 0.72 eV below r²SCAN's, and its conduction-band bottom 0.28 eV above r²SCAN's, whose gap is 3.69 eV with the supercell's settings. HSE06 can make a gap this wide too narrow, and both limits too hopeful. In our tests the limits were up to 0.7 eV too hopeful in main-group oxides and nitrides, and the gaps fell shortest in salts, while those of titanates and a tantalate were about right. The chemical potentials are bounded by the crystal's competing phases, calculated in our DFT code with r²SCAN at 0 K, and by O₂ at 1000 K and 1 bar, with free energies from CODATA and the NIST-JANAF tables. Any lower form of its own formula is ignored.", "The remaining notes are on the crystal's structure and ground state.", "The gap in r²SCAN is typically 20 to 30% too narrow, by our tests."], "structure": {"cell": {"a": 4.204, "c": 30.258}, "sites": [["Ba", "4e", 0, 0, 0.2963], ["Ba", "4e", 0, 0, 0.4311], ["Zr", "2a", 0, 0, 0], ["Zr", "4e", 0, 0, 0.1399], ["O", "4c", 0, 0.5, 0], ["O", "4e", 0, 0, 0.0695], ["O", "4e", 0, 0, 0.2089], ["O", "8g", 0, 0.5, 0.139]], "relaxed_in": "r²SCAN", "starting_structure": "a calculated one from the Alexandria database"}, "values": {"host_band_gap_eV": 4.69, "p_type_limit_above_valence_band_eV": 1.0, "n_type_limit_below_conduction_band_eV": null, "growth_for_these_limits": "the best for each doping"}, "ground_state": {"method": "r²SCAN", "program": "our DFT code", "energy_above_hull_meV_per_atom": 0, "magnetic_order": "none"}, "notes_on_the_results": {"notes": ["p-type limit: 1.00 eV, counted from the valence-band top into the gap. With the Fermi level there, the O vacancy (2+) costs nothing. This is in the growth that favours p-type doping most, with chemical potentials, counted from the elements at 0 K, of −4.62 eV for Ba, −10.06 eV for Zr and −1.10 eV for O, in equilibrium with O₂ gas at 1000 K and 1 bar and solid BaZrO₃ from the Materials Project.", "In that growth, with the Fermi level at the valence-band top, the formation energies, in the order in which the donors would pin it, are −1.99 eV for the O vacancy (2+), −0.72 eV for Zr on Ba (2+), −1.99 eV for Zr on O (6+), −0.74 eV for interstitial Zr (4+), 0.10 eV for Ba on O (4+), 1.03 eV for Zr on O (5+, spin 1/2), 1.27 eV for interstitial Ba (2+), 2.73 eV for Ba on O (3+, spin 1/2), 4.38 eV for Zr on O (4+), 1.54 eV for the O vacancy (+, spin 1/2), 8.37 eV for Zr on O (3+, spin 1/2), 6.46 eV for Ba on O (2+), 5.79 eV for interstitial Ba (+, spin 1/2), 6.31 eV for O on Zr (+, spin 3/2), 12.66 eV for Zr on O (2+) and 10.66 eV for Ba on O (+, spin 1/2). Around the O vacancy (2+), its 2 nearest Zr (at first 2.10 to 2.13 Å away) move about 0.2 Å outwards.", "n-type limit: not settled, since the whole cell rearranged around one form of O on Zr (6−), which might pin first. The structures that did settle put it at −0.36 eV or more, counted from the conduction-band bottom into the gap. Only with the Fermi level at that value would the Ba vacancy (2−) cost nothing. This is with chemical potentials, counted from the elements at 0 K, of 0.00 eV for Ba, −0.82 eV for Zr and −5.72 eV for O, in equilibrium with elemental Ba and solid BaZrO₃ from the Materials Project.", "In that growth, with the Fermi level at the conduction-band bottom, the formation energies, in the order in which the acceptors would pin it, are 0.73 eV for the Ba vacancy (2−), 2.29 eV for the Zr vacancy (4−), 1.48 eV for interstitial O (2−), 3.24 eV for O on Ba (4−), 8.40 eV for O on Zr (6−), 8.44 eV for O on Zr (5−, spin 1/2), 5.12 eV for O on Ba (3−, spin 1/2), 3.42 eV for Ba on Zr (2−), 5.38 eV for the Zr vacancy (3−, spin 1/2), 8.34 eV for Zr on O (4−), 9.14 eV for O on Zr (4−), 8.01 eV for Zr on O (3−, spin 1/2), 11.38 eV for Ba on O (4−), 7.08 eV for O on Ba (2−), 11.51 eV for O on Zr (3−, spin 1/2), 7.97 eV for Zr on O (2−), 4.15 eV for interstitial O (−, spin 1/2), 6.74 eV for Ba on Zr (−, spin 1/2), 14.38 eV for O on Zr (2−), 8.13 eV for Zr on O (−, spin 1/2), 10.08 eV for O on Ba (−, spin 1/2), 10.14 eV for Ba on O (−, spin 1/2) and 17.37 eV for O on Zr (−, spin 1/2). Where a defect costs more at a greater charge, by these energies it never takes that charge with the Fermi level in the gap. Around the Ba vacancy (2−), its 9 nearest O (at first 2.64 to 2.98 Å away) move about 0.15 Å outwards.", "O on Ba (2+), O on Ba (+) and O on Zr (2+) are left out, since each doesn't hold that charge here, and takes electrons from the valence band or from distant atoms. Ba on O (2−) and Ba on O (3−) are left out, since each doesn't hold that charge here, and gives electrons to the conduction band or to distant atoms. Whether a defect holds a charge was tested only in PBEsol or r²SCAN, so a state that is left out might be held with the Fermi level between r²SCAN's band edge and HSE06's. A hole or an electron in a wide orbital that is made of a band's own states is taken to move with that band's edge from r²SCAN to HSE06. The formation energies above include that change, which is 1.12 eV for Ba on O (4−) and 0.28 eV for Ba on O (−, spin 1/2)."]}, "run_times": {"this_property": ["Our DFT code, r²SCAN single point (17 atoms, 49 k-points): 16 s on 4 vCPUs (Intel Xeon Platinum 8124M).", "Our DFT code, HSE06 single point with band energies (17 atoms, 25 k-points, bands at 3 k-points): 31 s on 16 vCPUs (AMD EPYC).", "Our DFT code, r²SCAN single point with band energies (17 atoms, 81 k-points, bands at 4 k-points): 5 s on 16 vCPUs (AMD EPYC).", "Our DFT code, r²SCAN DFPT Γ-point phonons, permittivity and Born charges with their ground state (17 atoms, 49 k-points, further k-points of its own for the field's response): 30 s on 16 vCPUs (AMD EPYC).", "pydefect, finite-size charge corrections, 155 runs: 2 to 4 s each on 4 vCPUs, summing to 6.3 min.", "Its runs, timed or not, include those on the perfect crystal, and any on an element, but not those behind its hull of competing phases."]}}